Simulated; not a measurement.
{"formula": "Mg3Fe2Ga", "space_group": "Fd-3m", "property": "Bader charges", "method": {"name": "r²SCAN, with Bader's analysis of the density", "program": "our DFT code", "known_error": "In our tests on over 100 crystals, our DFT code's and VASP's mean charges of an element differed by 0.01 e in the median, and by about 0.3 e at most, in perchlorates, where our DFT code's match a calculation with all the electrons."}, "notes": ["A Bader charge is not an oxidation state: in a salt it's usually smaller, and in an alloy it also counts how the atoms share the space.", "Our own script averages the atoms' charges, and gives any maximum of the density on a bond between two like atoms of a non-metal or metalloid to those atoms.", "Electrons between the atoms, as in an electride, count as an atom's unless the density has a maximum there.", "The remaining notes are on the crystal's structure and ground state.", "r²SCAN puts the magnetic metals Cr, Fe and Co too low in energy beside many of their compounds, so one that has been made can seem unstable, most of all where that element is among its competing phases.", "r²SCAN can give a metal moments that are too large, or that the real one lacks, and can choose the wrong order."], "caution": "The crystal's structure or ground state is in some doubt; see the notes after the results.", "values": {"mean_charges_e": {"Mg": 1.33, "Fe": -1.53, "Ga": -0.93}, "mean_basin_volumes_Å3": {"Mg": 9.0, "Fe": 27.9, "Ga": 21.1}}, "structure": {"origin_choice": 2, "cell": {"a": 11.845}, "sites": [["Mg", "48f", 0.431, 0.125, 0.125], ["Fe", "32e", 0.1985, 0.1985, 0.1985], ["Ga", "16c", 0, 0, 0]], "relaxed_in": "r²SCAN", "starting_structure": "a guess, made by putting other elements into another crystal's structure, and relaxing or resizing it with learned potentials"}, "ground_state": {"method": "r²SCAN", "program": "our DFT code", "energy_above_hull_meV_per_atom": 43, "magnetic_order": "antiferromagnetic"}, "notes_on_the_results": {"notes": ["The remaining notes are on the crystal's structure and ground state.", "In its magnetic order, a distortion strains the crystal by up to 0.7% and shifts atoms by up to 0.02 Å, which is averaged out in the structure that is given."]}, "run_times": {"this_property": ["Our DFT code, r²SCAN single point with Bader charges (48 atoms, 108 k-points, spin-polarised): 7.8 min on 16 vCPUs (Intel Xeon)."]}}